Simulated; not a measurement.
{"formula": "TlBiMnBr6", "space_group": "P-31c", "property": "orbital make-up of the electronic states", "method": {"name": "r²SCAN+U+rVV10 (U = 1.7 eV on Mn), with Löwdin's projections of the states", "program": "our DFT code", "known_error": "In our tests on eleven compounds of Cr to Ni, VASP's U, which acts on other orbitals than our DFT code's, gave the d states 1 to 9 points more of the valence edge, in one made the lowest empty state another band's, and moved the d states' centre up by up to 0.4 eV and the anion's p down by up to 0.6 in the five where those were compared, while another choice of orbitals often changes a share by 10 to 60% of itself."}, "notes": ["Our DFT code projects the states on free atoms' orbitals, made orthogonal by Löwdin's method, and our own script averages over energy, so counts and shares are approximate.", "A shell's centre is the mean energy of the middle 80% of its filled states, over all its element's atoms, and its marks are the means around their 10% and 90% points. Its count includes its share of the bonds, so a formally empty shell has one too.", "Energies are from the valence-band top, and states are counted down to −12 eV, or −17 for Tl 6s, Tl 6p, Bi 6s, Bi 6p and Br 4p. A shell may have gaps between its marks, so its centre is a mean and needn't be a level. Weight in a distant band can pull a mark far out, and the centre too.", "The U lowers the filled states of the shell that it acts on and raises the empty ones, so these figures depend on its size.", "The shares of the highest filled and the lowest empty state are means over any states that are degenerate with them. Those within 0.3 eV can differ, since a flatter band nearby can outweigh that state.", "The rest of the states lies in shells that aren't named, such as most elements' outer s, or in no orbital, as between the atoms. Most metals' empty p shells aren't projected on, so their neighbours' counts and shares take in part of that weight.", "These states are calculated without spin–orbit coupling, which would split Bi 6p, Br 4p and Tl 6p.", "The remaining notes are on the crystal's structure and ground state.", "In our tests on five chlorides and bromides, the gap in r²SCAN with a U was up to 1.5 eV too narrow.", "With spin–orbit coupling a gap in r²SCAN+U+rVV10 is usually too narrow, so it needn't be nearer the real one than the gap without.", "r²SCAN+U+rVV10 can choose the wrong magnetic order, or give one to a crystal that really has none."], "caution": "The crystal's structure or ground state is in some doubt; see the notes after the results.", "structure": {"cell": {"a": 7.189, "c": 13.855}, "sites": [["Tl", "2b", 0, 0, 0], ["Bi", "2c", "1/3", "2/3", 0.25], ["Mn", "2d", "2/3", "1/3", 0.25], ["Br", "12i", 0.0178, 0.3805, 0.634]], "relaxed_in": "r²SCAN+U+rVV10 (U = 1.7 eV on Mn)", "starting_structure": "a calculated one from the Alexandria database"}, "values": {"filled_shells": {"Tl 6s": {"electrons_per_atom": 2.0, "centre_eV": -3.41, "lower_mark_eV": -4.8, "upper_mark_eV": -0.3}, "Tl 6p": {"electrons_per_atom": 0.8, "centre_eV": null, "lower_mark_eV": null, "upper_mark_eV": -1.2}, "Bi 6s": {"electrons_per_atom": 2.0, "centre_eV": -9.68, "lower_mark_eV": -12.8, "upper_mark_eV": -3.1}, "Bi 6p": {"electrons_per_atom": 2.0, "centre_eV": null, "lower_mark_eV": null, "upper_mark_eV": -2.4}, "Mn 3d": {"electrons_per_atom": 5.2, "centre_eV": -3.26, "lower_mark_eV": -4.1, "upper_mark_eV": -1.1}, "Br 4p": {"electrons_per_atom": 5.4, "centre_eV": -1.94, "lower_mark_eV": -3.8, "upper_mark_eV": -0.7}}, "shares_within_0.3_eV_of_the_valence_band_top_percent": {"Br 4p": 70, "Tl 6s": 15, "Mn 3d": 11, "Bi 6s": 2, "Tl 6p": 1, "Bi 6p": 1, "the rest": 1}, "shares_within_0.3_eV_of_the_conduction_band_bottom_percent": {"Bi 6p": 54, "Br 4p": 20, "Tl 6p": 14, "Mn 3d": 2, "the rest": 10}, "shares_of_the_highest_filled_state_percent": {"Br 4p": 68, "Tl 6s": 18, "Mn 3d": 13, "the rest": 1}, "shares_of_the_lowest_empty_state_percent": {"Bi 6p": 52, "Tl 6p": 20, "Br 4p": 17, "the rest": 11}}, "ground_state": {"method": "r²SCAN+U+rVV10", "program": "our DFT code", "energy_above_hull_meV_per_atom": 32, "magnetic_order": "antiferromagnetic", "kind_of_order_is_decided_in_this_method": false}, "notes_on_the_results": {"notes": ["Part of Tl 6p lies far down, among the s bands, which pull its lower mark down to −14.4 eV, and can pull its centre too, which comes out at −4.72 eV, so neither is given as a value.", "Part of Bi 6p lies far down, among the s bands, which pull its lower mark down to −12.9 eV, and can pull its centre too, which comes out at −4.24 eV, so neither is given as a value.", "The remaining notes are on the crystal's structure and ground state.", "The magnetic order is undecided, since the lowest states are too close to rank with confidence. The spins lie 7.2 Å or more apart and hardly couple, so they would be paramagnetic at all but the lowest temperatures.", "The gap depends on the order: in r²SCAN+U+rVV10 and on the same k-points, another state, with a net moment of 5.0 μB per formula unit, has a gap that is 0.17 eV narrower."]}, "run_times": {"this_property": ["Our DFT code, r²SCAN+U+rVV10 single point with density of states (18 atoms, 48 k-points, 324-point k-mesh for the density of states, spin-polarised): 3.1 min on 16 vCPUs (Intel Xeon)."]}}